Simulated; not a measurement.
{"formula": "CsCuBr3", "space_group": "C222_1", "property": "surface energy and band edges", "of": {"face": "(0 1 1)", "termination": "Br, with Cu (out of CuBr) at 0.19 Å, half a plane of Br at 0.45 Å, Br (out of CuBr) at 0.66 Å and Br at 1.34 Å beneath it as cut"}, "method": {"name": "r²SCAN+rVV10 on a slab, with HSE06 for the band edges that are marked so", "program": "dft", "known_error": "Magnets with a gap are untested, and on ten faces of other crystals ionisation energies were on average 0.8 eV too low in r²SCAN and 0.4 eV off in HSE06, and up to 1.7 and 1.1 too low."}, "notes": ["The slab was started in the crystal's magnetic order, and no other was tried at the face.", "The band edges are the crystal's own, and leave out the face's states in the gap.", "The moments are sizes, for each element's outermost atoms, however deep those lie. Each is within a sphere whose radius is about 0.4 of its atom's shortest bond, so a change in that bond at the face changes the value by that alone.", "The cut isn't flat, but goes round some atoms.", "The cut breaks 14.9 Cs–Br (3.69 to 3.97 Å) and 7.5 Cu–Br (2.50 to 3.01 Å) bonds per nm², for the two new faces together.", "The slab's atoms weren't shaken in DFT, so any distortion that orders the orbitals at the face may have been missed. In our tests with a U on six faces whose ions have a choice of orbitals, shaking lowered two surface energies, by 12 and 23%.", "The slab is bare and stoichiometric. A learned potential (PET-OMat) chose its cut and starting positions, from which r²SCAN+rVV10 relaxed it, with its middle held. A reconstruction may have been missed.", "The remaining notes are on the crystal's structure and ground state.", "Without a U, the gap in r²SCAN+rVV10 of a compound with moments on an open d shell can be several times too narrow.", "r²SCAN+rVV10 can choose the wrong magnetic order, or give one to a crystal that really has none."], "caution": "The crystal's structure or ground state is in some doubt; see the notes after the results.", "values": {"surface_energy_J_per_m2": 0.29, "ionisation_energy_eV": 6.59, "electron_affinity_eV": 6.01, "ionisation_energy_hse06_eV": 7.24, "electron_affinity_hse06_eV": 5.44, "gap_at_face_eV": 0.29, "filled_surface_states_above_valence_top_eV": 0.13, "empty_surface_states_below_conduction_bottom_eV": 0.17, "tensile_surface_stress_averaged_over_directions_N_per_m": 0.2, "outer_atoms_move_out_from_slab_middle_A": {"Br": 0.17}, "moment_within_spheres_of_topmost_atoms_μB": {"Cu": 0.3}, "their_moment_within_spheres_in_the_crystal_μB": {"Cu": 0.39}}, "structure": {"cell": {"a": 7.546, "b": 12.673, "c": 12.462}, "sites": [["Cs", "4a", -0.0185, 0, 0], ["Cs", "4b", 0, 0.3239, 0.25], ["Cu", "8c", -0.01, 0.343, 0.8772], ["Br", "4a", 0.4899, 0, 0], ["Br", "4b", 0, 0.8097, 0.25], ["Br", "8c", 0.2442, 0.4247, 0.7261], ["Br", "8c", 0.291, 0.2387, 0.4881]], "relaxed_in": "r²SCAN+rVV10", "starting_structure": "a measured one from the Crystallography Open Database", "slab": {"atoms": 120, "thickness_A": 26.7, "surface_cell": {"a": 7.55, "b": 17.77, "gamma": 90.0}}}, "ground_state": {"method": "r²SCAN+rVV10", "program": "dft", "energy_above_hull_meV_per_atom": 0, "magnetic_order": "antiferromagnetic"}, "notes_on_the_results": {"notes": ["Another cut of this face gives 0.26 J/m².", "The remaining notes are on the crystal's structure and ground state.", "The crystal's relaxation moved far from the starting structure."]}, "run_times": {"this_property": ["The learned potential PET-OMat, first guess at the structure, which DFT may not use (40 atoms): 10 s on 4 vCPUs (Intel Xeon).", "The learned potential PET-OMat, screening and relaxations of candidate slabs, 4 runs: from 78 s (at most 96 atoms, 1 face) to 6.0 min (at most 96 atoms, 7 faces) on 16 vCPUs, summing to 13 min.", "r²SCAN+rVV10 relaxation in a fixed cell, 12 runs (spin-polarised, cell with vacuum): from 47 s (40 atoms, 6 k-points, 5 steps) to 10 min (120 atoms, 6 k-points, 6 steps) on 16 vCPUs, summing to 45 min.", "r²SCAN+rVV10 single point, 22 runs (spin-polarised): from 26 s (40 atoms, 36 k-points) to 4.8 min (120 atoms, 8 k-points, cell with vacuum) on 16 vCPUs, summing to 52 min.", "r²SCAN+rVV10 single point with band energies, 8 runs (spin-polarised): from 32 s (40 atoms, 12 k-points, bands at 1 k-point) to 26 min (120 atoms, 8 k-points, bands at 14 k-points, cell with vacuum) on 16 vCPUs, summing to 75 min.", "HSE06 single point with band energies (40 atoms, 4 k-points, bands at 2 k-points, spin-polarised): 4.0 min on 32 vCPUs (Intel Xeon).", "HSE06 single point, 6 runs (spin-polarised, cell with vacuum): from 8.9 min (80 atoms, 3 k-points) to 22 min (80 atoms, 4 k-points) on 16 vCPUs, summing to 91 min.", "Together these used 76 vCPU-hours.", "These runs were for 6 cuts of its faces together."]}}